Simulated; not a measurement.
{"formula": "K6NpO6", "space_group": "R-3", "property": "effective masses", "method": {"name": "r²SCAN without spin–orbit coupling or phonons, as the bare bands' conductivity masses, averaged over each edge's carriers at 300 K", "program": "The DFT code and BoltzTraP2 26.3.1"}, "notes": ["A carrier's mass is the harmonic mean over directions.", "The distance to the next band is the least at one k-point, among the states within 0.1 eV of the edge.", "A density-of-states mass is that of one band with both spins which would hold as many carriers.", "The moments are held in their order, which a real crystal may have lost at 300 K. Another order, even of nearly the same energy, can halve or double a heavy mass.", "Values are capped at 50 mₑ. A heavier mass is only rough, and the interpolation's noise can make it far too light.", "In reality an actinide's 5f bands are much changed by spin–orbit coupling and by correlation, which are left out, so the figures for any edge that is made of them are only a rough guide.", "Coordinates of k are in the reciprocal axes of the conventional cell.", "The remaining notes are on the crystal's structure and ground state.", "A partly filled 5f shell has several states in r²SCAN, and a calculation can end in one that is up to 0.1 eV per atom above the lowest, with another gap and another ranking of the magnetic orders.", "The ground state's moments on neptunium are the spins alone, without the orbital moments that spin–orbit coupling brings. The real moments on neptunium, and their order, may be quite different, or they may vanish.", "r²SCAN puts the filled 5f levels of neptunium too high and the empty ones too low, so the real gap may be much wider than r²SCAN's, as it was by 1.5 to 2 eV in our tests of three dioxides.", "With spin–orbit coupling a gap in r²SCAN is usually too narrow, so it needn't be nearer the real one than the gap without.", "r²SCAN can choose the wrong magnetic order, or give one to a crystal that really has none."], "caution": "Some of these results are doubtful; see the notes after them.", "values": {"electron_mass_mₑ": 7.2, "electron_masses_by_direction_mₑ": {"in the ab plane": 5.9, "along c": 12}, "electron_density_of_states_mass_mₑ": 9.9, "effective_density_of_conduction_states_at_300_K_per_cm3": 7.8e+20, "conduction_bottom_at": "zone-boundary point k = (0.5, 0, 0.5)", "distance_to_the_next_conduction_band_of_its_spin_eV": 0.0, "distance_to_the_conduction_bottom_of_the_other_spin_eV": 0.01, "hole_mass_mₑ": "over 50", "hole_masses_by_direction_mₑ": {"in the ab plane": "over 50", "along c": "over 50"}, "hole_density_of_states_mass_mₑ": 27, "effective_density_of_valence_states_at_300_K_per_cm3": 3.6e+21, "valence_top_at": "Γ", "distance_to_the_next_valence_band_of_its_spin_eV": 0.97, "distance_to_the_valence_top_of_the_other_spin_eV": 0.91}, "structure": {"cell": {"a": 10.169, "c": 8.171}, "sites": [["K", "18f", 0.0477, 0.2601, 0.6628], ["Np", "3a", 0, 0, 0], ["O", "18f", 0.0371, 0.1842, 0.1483]], "relaxed_in": "r²SCAN", "starting_structure": "a guess, made by putting other elements into another crystal's structure, and relaxing or resizing it with learned potentials"}, "ground_state": {"method": "r²SCAN", "program": "dft", "energy_above_hull_meV_per_atom": 0, "magnetic_order": "ferromagnetic", "kind_of_order_is_decided_in_this_method": false}, "notes_on_the_results": {"notes": ["The valence band comes within 0.02 eV of its top at the zone-boundary point k = (0.5, 0, 0.5) too.", "Holes, whose edge lies at Γ: 6900 mₑ in the ab plane and 11000 along c, with a harmonic mean of 7900. Their band comes within 0.02 eV of that edge at the zone-boundary point k = (0.5, 0, 0.5), where the gap counts as direct. Their density-of-states mass, that of one band with both spins which would hold as many carriers as all their valleys do, is 27.4 mₑ. At the edge's own wavevector, the next band of its spin lies 1.05 eV lower. Among the states within 0.1 eV of the edge, that vertical distance falls to about 0.97 eV. The other spin's edge lies about 0.91 eV lower.", "HSE06 puts the conduction bottom at Γ, so the electrons' masses may differ from these.", "HSE06 puts the valence top at zone-boundary point k = (0.5, 0.5, 0), so the holes' masses may differ from these.", "The gap of these bands, 2.24 eV, is well under HSE06's, 4.16, so their edges may be other states than the real ones, or have other shapes.", "The remaining notes are on the crystal's structure and ground state.", "The magnetic order is undecided, since the lowest states are too close to rank with confidence."], "on_the_method": {"known_error": "We have no test on magnets or on bands as narrow as its electrons' and holes', whose masses depend strongly on the functional, and whose real carriers often hop as small polarons."}}, "run_times": {"this_property": ["r²SCAN single point with band energies, 6 runs (13 atoms, 6×6×6 k-mesh, spin-polarised): from 12 s (bands at 2 k-points) to 59 s (bands at 255 k-points) on 16 vCPUs, summing to 3.0 min.", "BoltzTraP2, band interpolation and Boltzmann transport (13 atoms, 11 bands, 329 irreducible k-points): 8 s on 4 vCPUs (AMD EPYC).", "Together these used 49 vCPU-minutes."]}}